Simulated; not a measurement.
{"material": "amorphous Hf₀.₆Ga₀.₄O₁.₁N₀.₄₇ on InAs", "family": "amorphous insulators on silicon, germanium and other cubic channels", "design": {"channel": "InAs", "host": "Hf", "guest": "Ga", "share": 0.4, "nitrogen": 0.3}, "what": "one periodic stack of amorphous Hf₀.₆Ga₀.₄O₁.₁N₀.₄₇ and InAs(001), with two interfaces", "formula": "Ga26Hf39In48As40N34O78", "method": "A stack is periodic, with two abrupt interfaces on InAs(001), and has no native oxide, interlayer, hydrogen or fixed charge. Both of the channel's faces end in In. The insulator has just enough extra anions to take the electrons of the faces' cut bonds. The insulator was melted and quenched between the faces by the learned potential PET-MAD, with every mass set to 25 u, under restraints that keep the channel whole, its back bonds free of anions, the anions apart and the film unpolarised. Then r²SCAN relaxed it for up to about eight steps at one k-point, with the channel's inner planes held, and lined up the two sides by the potentials at their atoms. The insulator's edges are medians over 6 cells of the glass alone, which PET-MAD quenched and r²SCAN relaxed. They are from PBE0 with 1/ε∞ of exact exchange, in one snapshot of PET-MAD's zero-point and 300 K vibrations. The channel's edges are HSE06's at r²SCAN's lattice, with the valence edge raised as spin–orbit coupling raises r²SCAN's. The code is our DFT code, but for the channel's lattice and spin–orbit shift and the glass's ε∞, which are VASP's.", "check_against_measurements": {"summary": "This method failed its check, against internal photoemission from one group on 12 channels and photoemission from seven groups on silicon. Between channels, a change in the insulator's conduction edge over the channel's valence edge was 0.68 eV off (root mean square), where 0.5 was allowed and predicting no change gives 0.70. A change of insulator was 0.69 eV off for electrons, against 0.64, and 0.87 for holes, against 0.92. Without silica, both were about twice as far off as predicting no change. Against internal photoemission, the conduction edges of insulators other than silica lay 0.5 eV too low on silicon, on average, and 0.5 eV too high on germanium. Barriers for holes were 0.7 eV too high on average, and Al₂O₃'s and HfO₂'s on silicon 0.9 to 2.3 eV too high. Nine of the alloy channels weren't compared, SiGe among them. The channel's gap, which the barrier for electrons subtracts, is unchecked, as are the density, the permittivity and the bonds.", "properties": {}}, "caveats": ["The potential feels no long-range field, and it sets where the ions near the interface end up, and so the interface's dipole. Melting eight pairs again in r²SCAN moved their mean barriers by up to 0.7 eV, and the standard errors leave that out.", "A stack has a gap if r²SCAN gives it over 0.3 eV at its one k-point. The others are averaged in, and the mean is unsound if they are the majority.", "By our own rule, a cell is partly crystallised if its cations' strongest Bragg peak is over half a perfect crystal's. Glassy ones have 0.15 to 0.4 of it, and some lie between.", "The hybrid's gaps of these glasses can miss those of real films by about 2 eV either way. Silica's is 9.9 eV against a measured 8.9 (Afanas'ev and Stesmans, 2000)."], "this_stack": {"electron_barrier_ev": 2.084, "hole_barrier_ev": 1.986, "r2scan_gap_at_one_k_point_ev": 1.178}, "mean_of_all_stacks": {"electron_barrier_ev": 2.552, "hole_barrier_ev": 1.527, "percent_with_a_gap": 90.0}, "partly_crystallised": false, "strongest_bragg_peak_of_the_cations": 0.183, "mean_atom_of_the_channel_faces": {"bonds_to_insulator_anions": 2.25, "bonds_to_insulator_cations": 0.25, "bonds_along_the_face": 0.0, "share_with_under_four_bonds": 0.125}, "largest_force_left_ev_angstrom": 0.09, "quench_ps": 13.8, "structure_from_learned_potential": {"lattice_angstrom": [[12.219, 0.0, 0.0], [0.0, 12.219, 0.0], [0.0, 0.0, 33.8]], "sites_fractional": [["In", 0.9993, 0.9881, 0.4588], ["In", 0.2528, 0.2328, 0.45], ["In", 0.0288, 0.5303, 0.4294], ["In", 0.2015, 0.7816, 0.467], ["In", 0.5488, 0.0205, 0.4609], ["In", 0.7522, 0.2619, 0.4614], ["In", 0.5181, 0.5435, 0.4511], ["In", 0.7306, 0.7776, 0.4544], ["As", 0.1416, 0.3703, 0.4029], ["As", 0.3892, 0.1102, 0.4102], ["As", 0.1229, 0.8846, 0.4049], ["As", 0.3667, 0.6513, 0.4122], ["As", 0.6233, 0.3803, 0.4124], ["As", 0.8793, 0.1331, 0.4132], ["As", 0.6224, 0.8891, 0.4035], ["As", 0.863, 0.639, 0.4067], ["In", 0.9985, 0.2481, 0.3622], ["In", 0.2578, 0.0018, 0.3616], ["In", 0.0022, 0.7545, 0.3606], ["In", 0.2675, 0.5137, 0.3621], ["In", 0.501, 0.2499, 0.3643], ["In", 0.7596, 0.0114, 0.3627], ["In", 0.4968, 0.7516, 0.362], ["In", 0.7476, 0.4968, 0.3624], ["As", 0.125, 0.125, 0.3163], ["As", 0.375, 0.375, 0.3163], ["As", 0.125, 0.625, 0.3163], ["As", 0.375, 0.875, 0.3163], ["As", 0.625, 0.125, 0.3163], ["As", 0.875, 0.375, 0.3163], ["As", 0.625, 0.625, 0.3163], ["As", 0.875, 0.875, 0.3163], ["In", 0.0, 0.0, 0.2711], ["In", 0.25, 0.25, 0.2711], ["In", 0.0, 0.5, 0.2711], ["In", 0.25, 0.75, 0.2711], ["In", 0.5, 0.0, 0.2711], ["In", 0.75, 0.25, 0.2711], ["In", 0.5, 0.5, 0.2711], ["In", 0.75, 0.75, 0.2711], ["As", 0.125, 0.375, 0.2259], ["As", 0.375, 0.125, 0.2259], ["As", 0.125, 0.875, 0.2259], ["As", 0.375, 0.625, 0.2259], ["As", 0.625, 0.375, 0.2259], ["As", 0.875, 0.125, 0.2259], ["As", 0.625, 0.875, 0.2259], ["As", 0.875, 0.625, 0.2259], ["In", 0.0, 0.25, 0.1807], ["In", 0.25, 0.0, 0.1807], ["In", 0.0, 0.75, 0.1807], ["In", 0.25, 0.5, 0.1807], ["In", 0.5, 0.25, 0.1807], ["In", 0.75, 0.0, 0.1807], ["In", 0.5, 0.75, 0.1807], ["In", 0.75, 0.5, 0.1807], ["As", 0.125, 0.125, 0.1356], ["As", 0.375, 0.375, 0.1356], ["As", 0.125, 0.625, 0.1356], ["As", 0.375, 0.875, 0.1356], ["As", 0.625, 0.125, 0.1356], ["As", 0.875, 0.375, 0.1356], ["As", 0.625, 0.625, 0.1356], ["As", 0.875, 0.875, 0.1356], ["In", 0.9987, 0.0035, 0.0924], ["In", 0.2526, 0.2446, 0.0875], ["In", 0.9959, 0.5054, 0.0901], ["In", 0.2534, 0.7432, 0.0892], ["In", 0.5038, 0.9964, 0.0919], ["In", 0.7441, 0.261, 0.0893], ["In", 0.4971, 0.504, 0.0905], ["In", 0.7512, 0.7494, 0.0906], ["As", 0.145, 0.402, 0.0473], ["As", 0.3695, 0.0971, 0.0452], ["As", 0.1081, 0.8643, 0.0494], ["As", 0.3875, 0.6312, 0.0401], ["As", 0.6083, 0.3772, 0.0405], ["As", 0.8872, 0.1398, 0.0476], ["As", 0.6324, 0.8809, 0.0446], ["As", 0.8492, 0.6092, 0.0424], ["In", 0.0175, 0.2744, 0.0083], ["In", 0.2383, 0.9546, 0.9982], ["In", 0.9673, 0.7524, 0.0065], ["In", 0.3059, 0.4675, 0.9955], ["In", 0.4934, 0.2204, 0.9996], ["In", 0.733, 0.0417, 0.0098], ["In", 0.5056, 0.7702, 0.994], ["In", 0.6772, 0.5416, 0.9936], ["O", 0.2515, 0.8138, 0.6877], ["O", 0.9523, 0.5964, 0.7438], ["Ga", 0.8762, 0.3941, 0.8474], ["N", 0.3603, 0.3168, 0.97], ["Hf", 0.1413, 0.7737, 0.8482], ["N", 0.4902, 0.7078, 0.5685], ["O", 0.6187, 0.1307, 0.809], ["N", 0.2244, 0.0349, 0.9361], ["O", 0.3372, 0.1029, 0.6314], ["N", 0.1606, 0.0585, 0.5633], ["O", 0.9869, 0.0104, 0.7209], ["N", 0.66, 0.6346, 0.4822], ["O", 0.8962, 0.377, 0.9769], ["Ga", 0.2634, 0.6704, 0.6635], ["Hf", 0.7865, 0.5741, 0.6041], ["O", 0.2791, 0.561, 0.9434], ["O", 0.2377, 0.7928, 0.974], ["O", 0.4283, 0.032, 0.5663], ["O", 0.9263, 0.4962, 0.8096], ["O", 0.7098, 0.0273, 0.5767], ["Hf", 0.6241, 0.9094, 0.6887], ["Ga", 0.6093, 0.1832, 0.5435], ["O", 0.7233, 0.4013, 0.8401], ["Hf", 0.0498, 0.1235, 0.6119], ["Hf", 0.0418, 0.2167, 0.8112], ["O", 0.9378, 0.6008, 0.6286], ["N", 0.5778, 0.8792, 0.6239], ["O", 0.9724, 0.7504, 0.8499], ["Ga", 0.0781, 0.1445, 0.5248], ["N", 0.6684, 0.1705, 0.9767], ["O", 0.9364, 0.0887, 0.5139], ["Hf", 0.3198, 0.5196, 0.8832], ["Ga", 0.3558, 0.6491, 0.5422], ["O", 0.7942, 0.912, 0.6585], ["O", 0.2264, 0.4017, 0.5122], ["Hf", 0.9108, 0.8246, 0.9078], ["Ga", 0.1623, 0.5379, 0.5125], ["N", 0.3878, 0.0286, 0.7962], ["Hf", 0.9345, 0.6572, 0.8009], ["N", 0.1855, 0.9339, 0.8526], ["Hf", 0.4173, 0.3495, 0.7317], ["O", 0.1263, 0.0957, 0.7862], ["Ga", 0.1188, 0.977, 0.8998], ["O", 0.5693, 0.3332, 0.5352], ["Hf", 0.7221, 0.2662, 0.7929], ["Hf", 0.0065, 0.6325, 0.6852], ["O", 0.2863, 0.3685, 0.8918], ["N", 0.4447, 0.5387, 0.5128], ["N", 0.5685, 0.3355, 0.7763], ["Hf", 0.5547, 0.6981, 0.6285], ["Ga", 0.2544, 0.1829, 0.6709], ["N", 0.5925, 0.743, 0.701], ["N", 0.301, 0.8041, 0.5212], ["O", 0.2906, 0.327, 0.6917], ["O", 0.6887, 0.5376, 0.5527], ["O", 0.4721, 0.1736, 0.7262], ["N", 0.6992, 0.0619, 0.891], ["Hf", 0.9027, 0.8855, 0.7027], ["O", 0.0869, 0.8158, 0.9093], ["Hf", 0.2304, 0.1989, 0.9603], ["O", 0.1276, 0.6172, 0.4696], ["O", 0.4404, 0.9616, 0.6769], ["Hf", 0.6338, 0.2021, 0.7037], ["O", 0.5693, 0.1754, 0.5969], ["Ga", 0.0106, 0.2932, 0.9048], ["N", 0.6162, 0.3033, 0.9126], ["O", 0.3478, 0.5452, 0.8267], ["O", 0.564, 0.9714, 0.7403], ["O", 0.9086, 0.8552, 0.9637], ["Hf", 0.6407, 0.4598, 0.8882], ["O", 0.0384, 0.7847, 0.7121], ["O", 0.7406, 0.833, 0.896], ["O", 0.2098, 0.6567, 0.8813], ["N", 0.6359, 0.0827, 0.6631], ["Hf", 0.7316, 0.6773, 0.7279], ["O", 0.008, 0.4501, 0.6942], ["O", 0.9618, 0.9912, 0.8929], ["Ga", 0.2365, 0.9987, 0.8077], ["N", 0.8358, 0.8883, 0.4831], ["O", 0.1477, 0.4599, 0.6195], ["O", 0.3964, 0.2885, 0.4766], ["N", 0.666, 0.1204, 0.4956], ["O", 0.4533, 0.5124, 0.7348], ["Ga", 0.7904, 0.5618, 0.5032], ["O", 0.1608, 0.1561, 0.0078], ["Ga", 0.6088, 0.144, 0.9232], ["Ga", 0.9343, 0.3707, 0.5456], ["O", 0.8113, 0.3503, 0.7534], ["Hf", 0.4045, 0.3685, 0.524], ["Hf", 0.5056, 0.0389, 0.6233], ["O", 0.6569, 0.6305, 0.8687], ["O", 0.5345, 0.9041, 0.5065], ["O", 0.356, 0.7071, 0.7492], ["O", 0.5551, 0.6256, 0.7925], ["Hf", 0.9118, 0.5172, 0.9402], ["Hf", 0.4373, 0.868, 0.5493], ["Hf", 0.7385, 0.1737, 0.6192], ["Hf", 0.1751, 0.365, 0.5695], ["N", 0.8215, 0.3981, 0.5036], ["N", 0.1254, 0.2385, 0.6467], ["O", 0.8523, 0.7157, 0.6913], ["Ga", 0.4582, 0.6578, 0.7105], ["O", 0.128, 0.6735, 0.6412], ["N", 0.6127, 0.8711, 0.8195], ["Hf", 0.9473, 0.4293, 0.7519], ["O", 0.8543, 0.6658, 0.9198], ["Hf", 0.0771, 0.6175, 0.5887], ["Hf", 0.6973, 0.9961, 0.7819], ["N", 0.7426, 0.4753, 0.9364], ["N", 0.2257, 0.5901, 0.5599], ["Hf", 0.4349, 0.3047, 0.9099], ["N", 0.8773, 0.2387, 0.8276], ["Ga", 0.5808, 0.488, 0.7672], ["O", 0.7194, 0.7247, 0.5977], ["Ga", 0.402, 0.659, 0.7999], ["Ga", 0.7146, 0.3835, 0.5477], ["Ga", 0.1268, 0.0269, 0.7354], ["O", 0.1298, 0.1378, 0.4749], ["O", 0.3447, 0.2823, 0.7772], ["N", 0.6103, 0.6711, 0.9608], ["O", 0.4302, 0.9074, 0.9689], ["Ga", 0.9327, 0.8038, 0.5198], ["O", 0.296, 0.8794, 0.599], ["O", 0.7295, 0.1454, 0.7474], ["O", 0.2001, 0.9083, 0.7622], ["N", 0.7796, 0.6977, 0.7864], ["N", 0.4537, 0.1391, 0.9364], ["O", 0.4763, 0.4727, 0.8964], ["O", 0.7637, 0.8962, 0.7345], ["O", 0.0367, 0.6214, 0.9644], ["O", 0.1748, 0.6063, 0.7077], ["O", 0.0631, 0.3358, 0.7733], ["O", 0.3602, 0.7855, 0.8255], ["N", 0.9584, 0.4329, 0.8921], ["O", 0.0816, 0.2121, 0.8666], ["Hf", 0.1902, 0.7514, 0.7416], ["Ga", 0.6519, 0.4371, 0.6744], ["Ga", 0.5727, 0.6213, 0.5306], ["O", 0.838, 0.4238, 0.5852], ["Ga", 0.6596, 0.716, 0.821], ["N", 0.0702, 0.8709, 0.5021], ["O", 0.8698, 0.2198, 0.915], ["Ga", 0.3039, 0.1265, 0.5745], ["O", 0.6838, 0.5188, 0.7255], ["Hf", 0.7475, 0.884, 0.6035], ["Hf", 0.461, 0.1991, 0.8052], ["N", 0.2512, 0.064, 0.7056], ["N", 0.6582, 0.5523, 0.6402], ["O", 0.7483, 0.2397, 0.564], ["O", 0.0951, 0.2808, 0.9485], ["O", 0.7265, 0.2942, 0.6629], ["O", 0.8918, 0.12, 0.6213], ["N", 0.4102, 0.6494, 0.6571], ["Hf", 0.848, 0.0983, 0.8693], ["Hf", 0.1719, 0.6875, 0.941], ["O", 0.1086, 0.7081, 0.7928], ["O", 0.1101, 0.991, 0.6401], ["O", 0.8886, 0.657, 0.5277], ["N", 0.0416, 0.2616, 0.5606], ["O", 0.4323, 0.2232, 0.8592], ["Ga", 0.6432, 0.9321, 0.8717], ["Ga", 0.4553, 0.9029, 0.8243], ["Hf", 0.4059, 0.0282, 0.7322], ["Hf", 0.1675, 0.8806, 0.554], ["Hf", 0.2609, 0.9427, 0.6524], ["Ga", 0.6998, 0.6952, 0.9173], ["O", 0.8203, 0.0111, 0.8193], ["O", 0.5427, 0.3432, 0.6904], ["O", 0.8639, 0.8907, 0.5612], ["O", 0.4837, 0.9354, 0.8791], ["Hf", 0.1438, 0.3878, 0.6701], ["O", 0.061, 0.7713, 0.5734], ["Hf", 0.3913, 0.9926, 0.9235], ["N", 0.3166, 0.2775, 0.5673], ["Hf", 0.7613, 0.3006, 0.9499], ["Hf", 0.7991, 0.0128, 0.5222], ["O", 0.0415, 0.4861, 0.5464]]}, "structure_after_r2scan": {"lattice_angstrom": [[12.219, 0.0, 0.0], [0.0, 12.219, 0.0], [0.0, 0.0, 33.8]], "sites_fractional": [["In", 0.9885, 0.98, 0.4583], ["In", 0.2446, 0.2298, 0.4501], ["In", 0.0172, 0.523, 0.4301], ["In", 0.1906, 0.7755, 0.4671], ["In", 0.54, 0.0133, 0.4601], ["In", 0.7436, 0.2546, 0.4612], ["In", 0.51, 0.5377, 0.4502], ["In", 0.7219, 0.7701, 0.4535], ["As", 0.1359, 0.3681, 0.403], ["As", 0.3828, 0.1065, 0.41], ["As", 0.1179, 0.8809, 0.4048], ["As", 0.3611, 0.6488, 0.4117], ["As", 0.6167, 0.3753, 0.4123], ["As", 0.8743, 0.1294, 0.4134], ["As", 0.6165, 0.8854, 0.4026], ["As", 0.8575, 0.6364, 0.4059], ["In", 0.9944, 0.2446, 0.3625], ["In", 0.2532, 0.9977, 0.3616], ["In", 0.9995, 0.7508, 0.3606], ["In", 0.2635, 0.5106, 0.3624], ["In", 0.4962, 0.2458, 0.3645], ["In", 0.7561, 0.0078, 0.3631], ["In", 0.4927, 0.7473, 0.3618], ["In", 0.7429, 0.4922, 0.3627], ["As", 0.125, 0.125, 0.3163], ["As", 0.375, 0.375, 0.3163], ["As", 0.125, 0.625, 0.3163], ["As", 0.375, 0.875, 0.3163], ["As", 0.625, 0.125, 0.3163], ["As", 0.875, 0.375, 0.3163], ["As", 0.625, 0.625, 0.3163], ["As", 0.875, 0.875, 0.3163], ["In", 0.0, 0.0, 0.2711], ["In", 0.25, 0.25, 0.2711], ["In", 0.0, 0.5, 0.2711], ["In", 0.25, 0.75, 0.2711], ["In", 0.5, 0.0, 0.2711], ["In", 0.75, 0.25, 0.2711], ["In", 0.5, 0.5, 0.2711], ["In", 0.75, 0.75, 0.2711], ["As", 0.125, 0.375, 0.2259], ["As", 0.375, 0.125, 0.2259], ["As", 0.125, 0.875, 0.2259], ["As", 0.375, 0.625, 0.2259], ["As", 0.625, 0.375, 0.2259], ["As", 0.875, 0.125, 0.2259], ["As", 0.625, 0.875, 0.2259], ["As", 0.875, 0.625, 0.2259], ["In", 0.0, 0.25, 0.1807], ["In", 0.25, 0.0, 0.1807], ["In", 0.0, 0.75, 0.1807], ["In", 0.25, 0.5, 0.1807], ["In", 0.5, 0.25, 0.1807], ["In", 0.75, 0.0, 0.1807], ["In", 0.5, 0.75, 0.1807], ["In", 0.75, 0.5, 0.1807], ["As", 0.125, 0.125, 0.1356], ["As", 0.375, 0.375, 0.1356], ["As", 0.125, 0.625, 0.1356], ["As", 0.375, 0.875, 0.1356], ["As", 0.625, 0.125, 0.1356], ["As", 0.875, 0.375, 0.1356], ["As", 0.625, 0.625, 0.1356], ["As", 0.875, 0.875, 0.1356], ["In", 0.0015, 0.0005, 0.0917], ["In", 0.2521, 0.2431, 0.0864], ["In", 0.9968, 0.5044, 0.0896], ["In", 0.2531, 0.7424, 0.0888], ["In", 0.5042, 0.9959, 0.0909], ["In", 0.7448, 0.2591, 0.0888], ["In", 0.4982, 0.5023, 0.0898], ["In", 0.7516, 0.7482, 0.0901], ["As", 0.1452, 0.4012, 0.0462], ["As", 0.3667, 0.0933, 0.0442], ["As", 0.1084, 0.8593, 0.0477], ["As", 0.3842, 0.6258, 0.0394], ["As", 0.6067, 0.3717, 0.04], ["As", 0.8869, 0.1366, 0.0472], ["As", 0.6314, 0.8773, 0.0436], ["As", 0.8463, 0.6037, 0.0425], ["In", 0.0167, 0.2711, 0.0078], ["In", 0.2453, 0.9361, 0.996], ["In", 0.9696, 0.7412, 0.0055], ["In", 0.306, 0.4596, 0.9938], ["In", 0.4926, 0.2132, 0.9984], ["In", 0.734, 0.037, 0.0087], ["In", 0.5052, 0.7625, 0.994], ["In", 0.6768, 0.534, 0.9925], ["O", 0.2415, 0.8025, 0.6854], ["O", 0.9492, 0.5857, 0.7433], ["Ga", 0.8704, 0.3811, 0.8463], ["N", 0.3583, 0.308, 0.9687], ["Hf", 0.1395, 0.7622, 0.8466], ["N", 0.4797, 0.6962, 0.5675], ["O", 0.6116, 0.1193, 0.8072], ["N", 0.2203, 0.0238, 0.9361], ["O", 0.3272, 0.0932, 0.6303], ["N", 0.1529, 0.0501, 0.5618], ["O", 0.9782, 0.9955, 0.7192], ["N", 0.6515, 0.6264, 0.481], ["O", 0.8933, 0.3668, 0.9751], ["Ga", 0.2534, 0.6584, 0.6614], ["Hf", 0.7751, 0.5634, 0.603], ["O", 0.2774, 0.5491, 0.9411], ["O", 0.2338, 0.7753, 0.9727], ["O", 0.419, 0.0223, 0.5648], ["O", 0.9187, 0.4848, 0.8086], ["O", 0.702, 0.0171, 0.5753], ["Hf", 0.6133, 0.8982, 0.6872], ["Ga", 0.6006, 0.173, 0.5423], ["O", 0.7177, 0.39, 0.8393], ["Hf", 0.0406, 0.1144, 0.6105], ["Hf", 0.0352, 0.2066, 0.809], ["O", 0.9271, 0.5902, 0.6272], ["N", 0.5672, 0.869, 0.6221], ["O", 0.9698, 0.7378, 0.849], ["Ga", 0.0706, 0.1373, 0.5238], ["N", 0.6656, 0.1638, 0.9754], ["O", 0.9284, 0.0808, 0.5138], ["Hf", 0.3162, 0.508, 0.8808], ["Ga", 0.345, 0.6362, 0.542], ["O", 0.7854, 0.8973, 0.6566], ["O", 0.219, 0.3905, 0.5089], ["Hf", 0.9083, 0.812, 0.906], ["Ga", 0.155, 0.5274, 0.5105], ["N", 0.3818, 0.017, 0.7949], ["Hf", 0.9302, 0.6458, 0.7999], ["N", 0.1844, 0.9233, 0.8522], ["Hf", 0.4061, 0.3378, 0.7307], ["O", 0.1169, 0.0826, 0.7849], ["Ga", 0.1155, 0.9647, 0.8993], ["O", 0.5611, 0.3235, 0.534], ["Hf", 0.7145, 0.2554, 0.7919], ["Hf", 0.9975, 0.6197, 0.6838], ["O", 0.2829, 0.3572, 0.8892], ["N", 0.436, 0.5295, 0.5112], ["N", 0.5607, 0.3254, 0.7765], ["Hf", 0.5443, 0.6873, 0.6273], ["Ga", 0.2442, 0.1724, 0.6698], ["N", 0.5827, 0.7316, 0.6989], ["N", 0.2885, 0.7906, 0.5212], ["O", 0.2804, 0.3173, 0.6908], ["O", 0.6795, 0.5277, 0.5513], ["O", 0.4627, 0.1638, 0.7252], ["N", 0.6947, 0.0521, 0.8898], ["Hf", 0.8927, 0.8718, 0.7012], ["O", 0.0852, 0.8038, 0.9079], ["Hf", 0.2277, 0.1871, 0.9613], ["O", 0.1206, 0.6108, 0.4685], ["O", 0.4325, 0.9505, 0.6759], ["Hf", 0.6249, 0.191, 0.7025], ["O", 0.5602, 0.1648, 0.5955], ["Ga", 0.0089, 0.2824, 0.9036], ["N", 0.612, 0.2935, 0.911], ["O", 0.3457, 0.5334, 0.8243], ["O", 0.5555, 0.9619, 0.739], ["O", 0.9088, 0.8403, 0.962], ["Hf", 0.6359, 0.45, 0.8873], ["O", 0.0298, 0.7723, 0.7103], ["O", 0.7377, 0.8241, 0.8942], ["O", 0.205, 0.6435, 0.8791], ["N", 0.627, 0.0719, 0.6618], ["Hf", 0.7212, 0.6676, 0.7275], ["O", 0.9955, 0.4397, 0.6928], ["O", 0.9573, 0.9787, 0.8912], ["Ga", 0.2298, 0.9872, 0.8061], ["N", 0.8271, 0.8824, 0.4816], ["O", 0.1337, 0.4462, 0.6191], ["O", 0.3927, 0.2752, 0.4764], ["N", 0.6583, 0.1114, 0.4945], ["O", 0.4437, 0.5009, 0.7338], ["Ga", 0.7801, 0.5518, 0.5021], ["O", 0.1567, 0.1542, 0.009], ["Ga", 0.6042, 0.1352, 0.9217], ["Ga", 0.926, 0.3605, 0.5443], ["O", 0.8009, 0.3402, 0.752], ["Hf", 0.3978, 0.3591, 0.5229], ["Hf", 0.4951, 0.0292, 0.622], ["O", 0.6513, 0.6207, 0.8674], ["O", 0.5181, 0.8938, 0.5042], ["O", 0.3476, 0.6961, 0.747], ["O", 0.5506, 0.618, 0.7897], ["Hf", 0.9083, 0.5065, 0.9384], ["Hf", 0.4264, 0.8571, 0.5486], ["Hf", 0.7292, 0.1629, 0.6178], ["Hf", 0.1695, 0.36, 0.5674], ["N", 0.8114, 0.3888, 0.5027], ["N", 0.112, 0.2247, 0.6477], ["O", 0.8422, 0.7013, 0.6909], ["Ga", 0.4493, 0.645, 0.7084], ["O", 0.1179, 0.6618, 0.6394], ["N", 0.6065, 0.8615, 0.8181], ["Hf", 0.9373, 0.4192, 0.7507], ["O", 0.8495, 0.6536, 0.9177], ["Hf", 0.0645, 0.604, 0.5876], ["Hf", 0.6909, 0.9855, 0.7802], ["N", 0.7381, 0.4652, 0.9357], ["N", 0.2177, 0.5681, 0.5598], ["Hf", 0.4299, 0.2952, 0.9084], ["N", 0.8707, 0.2271, 0.8261], ["Ga", 0.5719, 0.477, 0.7661], ["O", 0.7085, 0.7131, 0.5961], ["Ga", 0.3963, 0.6486, 0.7974], ["Ga", 0.7058, 0.3735, 0.547], ["Ga", 0.118, 0.0146, 0.7339], ["O", 0.1225, 0.1317, 0.4737], ["O", 0.3365, 0.2694, 0.7767], ["N", 0.6085, 0.664, 0.96], ["O", 0.4214, 0.8981, 0.9683], ["Ga", 0.9228, 0.7944, 0.5183], ["O", 0.2879, 0.8698, 0.5976], ["O", 0.722, 0.1344, 0.7459], ["O", 0.1943, 0.8969, 0.7603], ["N", 0.7753, 0.6879, 0.7855], ["N", 0.4496, 0.1288, 0.9359], ["O", 0.472, 0.4627, 0.895], ["O", 0.7532, 0.8829, 0.7329], ["O", 0.0327, 0.6085, 0.9629], ["O", 0.1663, 0.5941, 0.7058], ["O", 0.0541, 0.325, 0.7706], ["O", 0.3536, 0.774, 0.8237], ["N", 0.9539, 0.4212, 0.8906], ["O", 0.0775, 0.2045, 0.864], ["Hf", 0.182, 0.7396, 0.7395], ["Ga", 0.6424, 0.4262, 0.6737], ["Ga", 0.5634, 0.612, 0.5296], ["O", 0.8297, 0.4146, 0.5839], ["Ga", 0.6545, 0.7064, 0.8197], ["N", 0.0594, 0.8639, 0.5016], ["O", 0.8667, 0.209, 0.9131], ["Ga", 0.2951, 0.1177, 0.573], ["O", 0.6742, 0.5093, 0.7244], ["Hf", 0.7368, 0.8724, 0.6018], ["Hf", 0.4543, 0.1878, 0.8044], ["N", 0.2422, 0.0524, 0.704], ["N", 0.6474, 0.5408, 0.6391], ["O", 0.7395, 0.2293, 0.5627], ["O", 0.0935, 0.2677, 0.9471], ["O", 0.7166, 0.2825, 0.6615], ["O", 0.8829, 0.1099, 0.6195], ["N", 0.4001, 0.6383, 0.6551], ["Hf", 0.8436, 0.0861, 0.8679], ["Hf", 0.168, 0.673, 0.9389], ["O", 0.1038, 0.699, 0.7914], ["O", 0.1006, 0.9781, 0.6373], ["O", 0.8785, 0.6479, 0.5257], ["N", 0.0353, 0.2541, 0.5598], ["O", 0.4276, 0.2072, 0.8588], ["Ga", 0.6385, 0.9223, 0.8702], ["Ga", 0.4487, 0.8919, 0.8232], ["Hf", 0.3972, 0.0176, 0.7311], ["Hf", 0.1568, 0.8714, 0.5533], ["Hf", 0.2507, 0.9325, 0.6508], ["Ga", 0.6959, 0.687, 0.9158], ["O", 0.8136, 0.0002, 0.8176], ["O", 0.5337, 0.333, 0.6903], ["O", 0.8536, 0.8784, 0.5597], ["O", 0.4786, 0.9242, 0.8781], ["Hf", 0.1312, 0.3751, 0.6695], ["O", 0.0551, 0.7563, 0.5713], ["Hf", 0.3868, 0.9841, 0.9221], ["N", 0.3083, 0.2696, 0.5665], ["Hf", 0.7589, 0.2908, 0.9482], ["Hf", 0.7909, 0.0055, 0.5214], ["O", 0.032, 0.4763, 0.5435]]}, "definitions": "The barrier for holes is the channel's valence edge less the insulator's, and that for electrons is the insulator's conduction edge less the channel's. By our own rule, the glass's valence edge passes over one filled level for every 20 anions, which in oxides usually puts it 0.2 to 0.7 eV under the highest, and with nitrogen can put it further. Its conduction edge passes over up to as many empty levels that are spread over fewer than ten atoms.", "run_times": ["r²SCAN and HSE06 on the channel's crystal in our DFT code (8 atoms): 52 s on 16 vCPUs (AMD EPYC).", "melt, quench and vibrations of the glass with PET-MAD, 6 runs (110 atoms): 937 to 1,235 s each on 4 vCPUs (Intel Xeon).", "r²SCAN relaxation of the glass in our DFT code, 6 runs (110 atoms): 159 to 661 s each on 16 vCPUs (AMD EPYC, Intel Xeon).", "levels of the glass in our DFT code, once with HSE06 and twice with dielectric-dependent PBE0, 6 runs (110 atoms): 504 to 989 s each on 16 vCPUs (AMD EPYC, Intel Xeon).", "melt and quench of the insulator on the channel with PET-MAD, 10 runs (265 atoms): 1,214 to 2,891 s each on 16 vCPUs (AMD EPYC).", "r²SCAN relaxation of the stack in our DFT code, 10 runs (265 atoms): 368 to 1,745 s each on 16 vCPUs (AMD EPYC, Intel Xeon)."]}